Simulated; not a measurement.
{"formula": "NaCoO2", "space_group": "P6_3/mmc", "property": "Bader charges", "method": {"name": "r²SCAN+U (U = 2.3 eV on Co), with Bader's analysis of the density", "program": "our DFT code", "known_error": "In our tests on over 100 crystals, our DFT code's and VASP's mean charges of an element differed by 0.01 e in the median, and by about 0.3 e at most, in perchlorates, where our DFT code's match a calculation with all the electrons."}, "notes": ["A Bader charge is not an oxidation state: in a salt it's usually smaller, and in an alloy it also counts how the atoms share the space.", "Our own script averages the atoms' charges, and gives any maximum of the density on a bond between two like atoms of a non-metal or metalloid to those atoms.", "The remaining notes are on the crystal's structure and ground state.", "A real form can lie above another if it is made at high pressure or temperature. DFT can also misrank two forms, as r²SCAN puts rutile above anatase, and hcp Co above bcc.", "In a compound of low-spin Fe, Co or Ni without moments, the gap in r²SCAN+U can be too wide as well as too narrow."], "values": {"mean_charges_e": {"Na": 0.86, "Co": 1.47, "O": -1.17}, "mean_basin_volumes_Å3": {"Na": 7.5, "Co": 7.4, "O": 11.3}}, "structure": {"cell": {"a": 2.874, "c": 10.458}, "sites": [["Na", "2c", "1/3", "2/3", 0.25], ["Co", "2a", 0, 0, 0], ["O", "4f", "1/3", "2/3", 0.5951]], "relaxed_in": "r²SCAN+U (U = 2.3 eV on Co)", "starting_structure": "a calculated one from the Materials Project"}, "ground_state": {"method": "r²SCAN+U", "program": "our DFT code", "energy_above_hull_meV_per_atom": 13, "magnetic_order": "none"}, "notes_on_the_results": {"notes": ["The remaining notes are on the crystal's structure and ground state.", "The crystal lies 13 meV per atom above another structure of this formula, one from the Materials Project in space group R-3m."]}, "run_times": {"this_property": ["Our DFT code, r²SCAN+U single point with Bader charges (8 atoms, 676 k-points): 24 s on 4 vCPUs (Intel Xeon)."]}}